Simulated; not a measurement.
{"formula": "Tl2HgSiS4", "space_group": "I-42m", "property": "electric field gradients and quadrupole couplings", "method": {"name": "r²SCAN+rVV10", "program": "dft", "known_error": "These runs use's own PAW data, which differ from the ground state's."}, "notes": ["The gradients are for atoms at rest. Vzz is the tensor's principal value of largest size. A coupling is the size of eQVzz/h, for the isotope's tabulated quadrupole moment Q (Stone, IAEA, INDC(NDS)-0833, 2021).", "Spin–orbit coupling is left out, which can move the gradients at and beside Tl and Hg. In our tests it moved some heavy elements' by next to nothing, and Bi's in Bi₂Se₃ by over half.", "We haven't compared a gradient at Tl and Hg with measurement, so the known error doesn't cover it.", "The remaining notes are on the crystal's structure and ground state.", "The gap in r²SCAN+rVV10 is typically 20 to 30% too narrow, by our tests.", "With spin–orbit coupling a gap in r²SCAN+rVV10 is usually too narrow, so it needn't be nearer the real one than the gap without."], "caution": "Some of these results are doubtful; see the notes after them.", "values": {"sites": {"Tl": {"Vzz_1e21_V_per_m2": -10.4, "asymmetry": 0.56}, "Hg": {"Vzz_1e21_V_per_m2": -18.2, "asymmetry": 0.0, "Vzz_axis": "along c", "isotope": "201Hg", "quadrupole_coupling_size_MHz": 170, "highest_NQR_line_MHz": 85.1}, "Si": {"Vzz_1e21_V_per_m2": -0.44, "asymmetry": 0.0}, "S": {"Vzz_1e21_V_per_m2": 8.49, "asymmetry": 0.96, "isotope": "33S", "quadrupole_coupling_size_MHz": 14.3, "highest_NQR_line_MHz": 8.15}}}, "structure": {"cell": {"a": 7.706, "c": 6.526}, "sites": [["Tl", "4c", 0, 0.5, 0], ["Hg", "2a", 0, 0, 0], ["Si", "2b", 0, 0, 0.5], ["S", "8i", 0.1566, 0.1566, 0.2997]], "relaxed_in": "r²SCAN+rVV10", "starting_structure": "a calculated one, made by putting other elements into a structure from the Materials Project or the Crystallography Open Database and relaxing it with the learned potential PET-OMat"}, "ground_state": {"method": "r²SCAN+rVV10", "program": "dft", "energy_above_hull_meV_per_atom": 23, "magnetic_order": "none"}, "notes_on_the_results": {"notes": ["Where the asymmetry is near 1, Vzz's sign and axis say little."]}, "run_times": {"this_property": ["r²SCAN+rVV10 single point with electric field gradients (8 atoms, 192 k-points): 24 s on 4 vCPUs (Intel Xeon)."]}}